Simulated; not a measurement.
{"formula": "C16H28Cl2N4PdS2", "space_group": "P-1", "property": "band gap under pressure", "method": {"name": "r²SCAN+rVV10, from cells of slightly less and more volume with the shape and atoms relaxed, at 0 K", "program": "dft", "known_error": "In our tests of r²SCAN on nine mostly stiff crystals without moments, the gap's dE/d ln V was on average 1.0 eV from the measured one and its dE/dP 7 meV per GPa, though a soft crystal's error per GPa can be many times that."}, "notes": ["Its molecules, chains or layers are only weakly bound to one another, so the modulus, and any slope per GPa, is rough.", "The remaining notes are on the crystal's structure and ground state.", "In a crystal of molecules, the gap in r²SCAN+rVV10 was typically 35 to 45% narrower than by G₀W₀ in our tests."], "caution": "Some of these results are doubtful; see the notes after them.", "values": {"gap_slope_with_pressure_meV_per_GPa": -17.7, "gap_slope_with_log_volume_eV": 0.2, "least_direct_gap_slope_with_log_volume_eV": 0.05, "hydrostatic_bulk_modulus_GPa": 11.1}, "structure": {"cell": {"a": 7.792, "b": 7.681, "c": 9.7, "alpha": 95.68, "beta": 91.93, "gamma": 115.22}, "sites": [["N", "2i", 0.0893, 0.7857, 0.751], ["N", "2i", 0.2479, 0.7932, 0.9378], ["H", "2i", -0.0511, 0.0462, 0.394], ["H", "2i", 0.0973, 0.2998, 0.4269], ["H", "2i", 0.0383, 0.6782, 0.1505], ["H", "2i", 0.1418, 0.1547, 0.2903], ["H", "2i", 0.1743, 0.5422, 0.1405], ["H", "2i", 0.1953, 0.6279, 0.6094], ["H", "2i", 0.3389, 0.9789, 0.1218], ["H", "2i", 0.3373, 0.3555, 0.6537], ["H", "2i", 0.4008, 0.6368, 0.8542], ["H", "2i", 0.4261, 0.0865, 0.6786], ["H", "2i", 0.4569, 0.8271, 0.0882], ["H", "2i", 0.4749, 0.1569, 0.5121], ["H", "2i", 0.4315, 0.4963, 0.3937], ["H", "2i", 0.4652, 0.5598, 0.2231], ["Pd", "1a", 0, 0, 0], ["C", "2i", 0.0322, 0.1762, 0.3463], ["C", "2i", 0.1182, 0.8499, 0.8882], ["C", "2i", 0.1809, 0.6863, 0.1692], ["C", "2i", 0.2001, 0.6902, 0.7148], ["C", "2i", 0.2999, 0.6943, 0.8333], ["C", "2i", 0.3191, 0.8323, 0.0838], ["C", "2i", 0.4883, 0.3875, 0.6673], ["C", "2i", 0.5152, 0.2063, 0.6232], ["S", "2i", 0.2395, 0.7608, 0.3543], ["Cl", "2i", 0.2733, 0.2834, 0.9919]], "relaxed_in": "r²SCAN+rVV10", "starting_structure": "a measured one from the Crystallography Open Database"}, "ground_state": {"method": "r²SCAN+rVV10", "program": "dft", "energy_above_hull_meV_per_atom": 186, "band_gap_eV": 3.04, "magnetic_order": "none"}, "notes_on_the_results": {"notes": ["With 2% less and more volume (steps of 0.02 in ln V), and the shape and atoms relaxed, the pressure changes by +0.24 and −0.20 GPa, which is a bulk modulus of 11.1 GPa. Each 1% of volume changes a by 0.40%, b by 0.28% and c by 0.21%, and the angles too.", "The r²SCAN+rVV10 gap changes by −4 meV when squeezed and by +4 meV when stretched, so dE/d ln V is 0.20 eV and dE/dP is −17.7 meV per GPa.", "The least direct gap changes by −1 meV when squeezed and by +1 meV when stretched, so its dE/d ln V is 0.05 eV and its dE/dP is −4.1 meV per GPa.", "A slope of under 1 eV in the volume is within the method's error, so even its sign is unsure.", "The remaining notes are on the crystal's structure and ground state.", "Its volume ends 6% smaller than in the measured structure from which it began. The calculation leaves out thermal and zero-point expansion."]}, "run_times": {"this_property": ["r²SCAN+rVV10 relaxation in a fixed cell, 11 runs (53 atoms, 80 k-points): from 22 s (5 steps) to 2.5 min (9 steps) on 16 vCPUs, summing to 16 min.", "r²SCAN+rVV10 single point with band energies, 3 runs (53 atoms, bands at 54 k-points): from 8 s (3×3×3 k-mesh) to 23 s (18 k-points) on 16 vCPUs, summing to 47 s.", "Together these used 4.4 vCPU-hours."]}}